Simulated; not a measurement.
{"formula": "YRu2SiP", "space_group": "I4mm", "property": "Bader charges", "method": {"name": "r²SCAN, with Bader's analysis of the density", "program": "our DFT code", "known_error": "In our tests on over 100 crystals, our DFT code's and VASP's mean charges of an element differed by 0.01 e in the median, and by about 0.3 e at most, in perchlorates, where our DFT code's match a calculation with all the electrons."}, "notes": ["A Bader charge is not an oxidation state: in a salt it's usually smaller, and in an alloy it also counts how the atoms share the space.", "Our own script averages the atoms' charges, and gives any maximum of the density on a bond between two like atoms of a non-metal or metalloid to those atoms.", "Electrons between the atoms, as in an electride, count as an atom's unless the density has a maximum there."], "values": {"mean_charges_e": {"Y": 1.77, "Ru": -0.74, "Si": 0.48, "P": -0.77}, "mean_basin_volumes_Å3": {"Y": 14.5, "Ru": 17.9, "Si": 13.0, "P": 16.6}}, "structure": {"cell": {"a": 4.095, "c": 9.533}, "sites": [["Y", "2a", 0, 0, 0], ["Ru", "4b", 0, 0.5, 0.246], ["Si", "2a", 0, 0, 0.3712], ["P", "2a", 0, 0, 0.6289]], "relaxed_in": "r²SCAN", "starting_structure": "a calculated one from the Open Quantum Materials Database"}, "ground_state": {"method": "r²SCAN", "program": "our DFT code", "energy_above_hull_meV_per_atom": 0, "magnetic_order": "none"}, "run_times": {"this_property": ["Our DFT code, r²SCAN single point with Bader charges (5 atoms, 1,152 k-points): 21 s on 4 vCPUs (AMD EPYC)."]}}